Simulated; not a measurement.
{"formula": "FeRuAlSi", "space_group": "F-43m", "property": "magnetic ordering temperature, exchange couplings and magnons", "method": {"name": "r²SCAN linear response, with a classical Monte Carlo", "program": "The DFT code and UppASD 6.0.2"}, "notes": ["The spins are turned slightly, with all the electrons free to relax, and the energy is mapped on E = −Σ J e·e over pairs of unit vectors, so a positive J favours parallel spins.", "The response is on a k-mesh of 864 points, with 92 empty bands and a smearing of 0.1 eV.", "The model leaves out anisotropy, which can hold a collinear order against a small gain.", "The Curie–Weiss temperature is much rougher than an ordering temperature, and can have the wrong sign where couplings compete.", "A coupling's neighbours are the number of such pairs that an atom of its first site has, on average.", "The remaining notes are on the crystal's structure and ground state.", "r²SCAN puts the magnetic metals Cr, Fe and Co too low in energy beside many of their compounds, so one that has been made can seem unstable, most of all where that element is among its competing phases."], "caution": "Some of these results are doubtful; see the notes after them.", "structure": {"cell": {"a": 5.736}, "sites": [["Fe", "4a", 0, 0, 0], ["Ru", "4b", 0.5, 0.5, 0.5], ["Al", "4c", 0.25, 0.25, 0.25], ["Si", "4d", 0.75, 0.75, 0.75]], "relaxed_in": "r²SCAN", "starting_structure": "a calculated one from the Alexandria database"}, "values": {"neel_temperature_K": null, "mean_field_temperature_K": null, "curie_weiss_temperature_K": 80, "model_keeps_the_order": false, "magnon_bandwidth_meV": null, "mean_spins_with_what_they_induce_μB": {"Fe": 0.48}, "chief_couplings": [{"pair": "Fe–Fe", "distance_Å": 4.06, "neighbours": 12, "spins": "half opposed", "J_meV": 1.34}, {"pair": "Fe–Fe", "distance_Å": 5.74, "neighbours": 6, "spins": "opposed", "J_meV": -1.68}, {"pair": "Fe–Fe", "distance_Å": 7.03, "neighbours": 24, "spins": "half opposed", "J_meV": {"from": 0.08, "to": 0.11}}, {"pair": "Fe–Fe", "distance_Å": 8.11, "neighbours": 6, "spins": "parallel", "J_meV": 0.55}, {"pair": "Fe–Fe", "distance_Å": 8.11, "neighbours": 6, "spins": "parallel", "J_meV": 0.4}, {"pair": "Fe–Fe", "distance_Å": 9.07, "neighbours": 24, "spins": "half opposed", "J_meV": 0.42}, {"pair": "Fe–Fe", "distance_Å": 10.73, "neighbours": 48, "spins": "half opposed", "J_meV": -0.09}, {"pair": "Fe–Fe", "distance_Å": 11.47, "neighbours": 6, "spins": "parallel", "J_meV": 0.6}]}, "ground_state": {"method": "r²SCAN", "program": "dft", "energy_above_hull_meV_per_atom": 99, "magnetic_order": "antiferromagnetic", "kind_of_order_is_decided_in_this_method": false}, "notes_on_the_results": {"notes": ["In this calculation it is a metal.", "All of one atom's couplings add up to: Fe +18.1 meV. In such a sum each counts as positive where it favours this order. The model fades them out between 7 and 14 Å, and each sum is of the faded ones, though the chief couplings are given whole. Pairs that the crystal's symmetry relates have different couplings in this order, which no Heisenberg model on a rigid lattice would give. The couplings are therefore averaged, and then add up to: Fe +16.5 meV. In the model, parallel spins lie 2.1 meV per spin below this order, with the structure held.", "Cooled in UppASD, the model ends in another collinear order, 2.1 meV per spin below this order. That gain is 19.9% of the cooled state's energy. In that state the Fe–Fe pairs at 4.06 Å that are opposed in this order have a mean cosine of +1.00, and the Fe–Fe pairs at 5.74 Å that are opposed in this order have a mean cosine of +1.00. That is for the averaged couplings. With those that were calculated, a small turn lowers this order's energy markedly, so a canted state or another order may lie lower.", "In a classical Monte Carlo (UppASD) the cooled state orders at 68 K, against 80 K in mean field. Since that state isn't the collinear order that was calculated, neither of its temperatures is given as a value. Couplings from small turns may not hold so far from the calculated order, so they suggest only that turning some spins would lower it. Moments this small change their size as they turn, which the model leaves out, so the temperatures may be wrong by a factor of two or more.", "The remaining notes are on the crystal's structure and ground state.", "The magnetic order is undecided, since the lowest states are too close to rank with confidence. DFT often gives a metal weak moments that the real one lacks, so this one's may not be real."]}, "run_times": {"this_property": ["r²SCAN single point (8 atoms, 196 k-points, spin-polarised, light settings): 10 s on 4 vCPUs (Intel Xeon).", "r²SCAN single point with exchange couplings (8 atoms, 864 k-points, spin-polarised): 3.5 min on 16 vCPUs (AMD EPYC).", "UppASD, classical Heisenberg Monte Carlo temperature scan with the model's ground state (2 spins and 224 couplings per cell, supercells of some thousands of spins): 47 s on 16 vCPUs (AMD EPYC).", "Together these used 69 vCPU-minutes."]}}